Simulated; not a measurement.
{"formula": "VRhSn", "space_group": "F-43m", "property": "Mössbauer parameters", "of": {"nucleus": "119Sn"}, "method": {"name": "r²SCAN", "program": "dft", "known_error": "In our tests its isomer shifts missed 27 measured ones by 0.12 mm/s on average, and its splittings were typically a quarter off, and too large for tin(II)."}, "notes": ["The parameters are for atoms at rest. Velocities are for the γ ray of 23.87 keV.", "The isomer shift is against CaSnO₃ or SnO₂, from the density at the nucleus by a straight line that is fitted to the measured shifts of 27 sites. How well it ranks similar crystals hasn't been tested.", "The values leave out spin–orbit coupling.", "The remaining notes are on the crystal's structure and ground state.", "In an intermetallic compound, boride, carbide or silicide of a transition metal, the gap in r²SCAN can be too wide as well as too narrow."], "structure": {"cell": {"a": 6.015}, "sites": [["V", "4a", 0, 0, 0], ["Rh", "4c", 0.25, 0.25, 0.25], ["Sn", "4b", 0.5, 0.5, 0.5]], "relaxed_in": "r²SCAN", "starting_structure": "a calculated one from the Open Quantum Materials Database"}, "values": {"sites": {"Sn": {"isomer_shift_mm_per_s": 1.51, "quadrupole_splitting_mm_per_s": 0}}}, "ground_state": {"method": "r²SCAN", "program": "dft", "energy_above_hull_meV_per_atom": 69, "magnetic_order": "none"}, "notes_on_the_results": {"notes": ["By Löwdin's projections, Sn's valence shell holds 1.40 s and 3.04 p electrons. These counts move charge from anions to cations, so they compare only between sites with like neighbours, and to about 0.03 electron. In a few test crystals an s electron was worth about +3.6 mm/s of shift, and a p electron −0.4."]}, "run_times": {"this_property": ["r²SCAN single point with electric field gradients (3 atoms, 9×9×9 k-mesh): 5 s on 4 vCPUs (AMD EPYC).", "r²SCAN single point (3 atoms, 9×9×9 k-mesh): 5 s on 4 vCPUs (AMD EPYC).", "Together these used 40 vCPU-seconds."]}}